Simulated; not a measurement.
{"series": "The ions of WCl3Brₙ, in the gas", "what_changes": "the number of Br ligands, n", "about": "These values are gathered from the members' own records, and the series may have further members that aren't given here. A pair of members is compared in the methods that have both. The methods disagree on it if two put it in opposite orders, each by more than any stated margin, and it's otherwise too close to tell if one is within that margin. Signs are counted likewise. A percentage is null where the mean size is within the margin. Agreement between methods doesn't show that they're right.", "quantities": [{"quantity": "the vertical ionisation energy, in eV", "methods_and_checks": ["Single points in PySCF, in a triple-zeta basis with diffuse functions (quadruple zeta for CCSD(T)), on ωB97X-D3(BJ) structures, with a shared spin–orbit shift and, unless the value is vertical, zero-point energy. A member may never have been made. The check that follows covers only the members that are marked as within it. On 24 measured vertical ionisation energies of transition metals' compounds (d⁰ and d¹⁰ halides and oxides, metallocenes and two carbonyls), ωB97M-V is off by a mean of 0.22 eV (2.3%), which passes the limit of 5% that was set beforehand, as do its trends."], "members": [{"member": "WCl3", "ωB97M-V": 8.54, "PBE0-D3(BJ)": 8.47, "r²SCAN-D4": 8.28, "B2GP-PLYP-D3(BJ)": 8.34, "CCSD(T)": 8.43}, {"member": "WCl3Br", "ωB97M-V": 8.41, "PBE0-D3(BJ)": 8.24, "r²SCAN-D4": 8.07, "B2GP-PLYP-D3(BJ)": 8.05, "CCSD(T)": 8.19}, {"member": "WCl3Br2", "ωB97M-V": 8.8, "PBE0-D3(BJ)": 8.48, "r²SCAN-D4": 8.21, "B2GP-PLYP-D3(BJ)": 8.24, "CCSD(T)": 8.48}], "agreement": {"margin": 0.05, "all methods": {"on_each_member's_sign": {"agree": 3, "disagree": 0}, "on_each_pair's_order": {"agree": 2, "disagree": 1}}, "PBE0-D3(BJ) against ωB97M-V": {"on_each_member's_sign": {"agree": 3, "disagree": 0}, "on_each_pair's_order": {"agree": 2, "disagree": 0, "too_close_to_tell": 1}, "mean_difference": -0.187, "mean_absolute_difference_as_percent_of_the_mean_size": 2.2, "mean_absolute_difference_in_changes_between_members_as_percent_of_their_mean_size": 64.1}, "r²SCAN-D4 against ωB97M-V": {"on_each_member's_sign": {"agree": 3, "disagree": 0}, "on_each_pair's_order": {"agree": 2, "disagree": 1}, "mean_difference": -0.397, "mean_absolute_difference_as_percent_of_the_mean_size": 4.6, "mean_absolute_difference_in_changes_between_members_as_percent_of_their_mean_size": 84.6}, "B2GP-PLYP-D3(BJ) against ωB97M-V": {"on_each_member's_sign": {"agree": 3, "disagree": 0}, "on_each_pair's_order": {"agree": 2, "disagree": 1}, "mean_difference": -0.373, "mean_absolute_difference_as_percent_of_the_mean_size": 4.3, "mean_absolute_difference_in_changes_between_members_as_percent_of_their_mean_size": 92.3}, "CCSD(T) against ωB97M-V": {"on_each_member's_sign": {"agree": 3, "disagree": 0}, "on_each_pair's_order": {"agree": 2, "disagree": 0, "too_close_to_tell": 1}, "mean_difference": -0.217, "mean_absolute_difference_as_percent_of_the_mean_size": 2.5, "mean_absolute_difference_in_changes_between_members_as_percent_of_their_mean_size": 53.8}}}, {"quantity": "the adiabatic ionisation energy, in eV", "methods_and_checks": ["Single points in PySCF, in a triple-zeta basis with diffuse functions (quadruple zeta for CCSD(T)), on ωB97X-D3(BJ) structures, with a shared spin–orbit shift and, unless the value is vertical, zero-point energy. A member may never have been made. Each ion has the lowest form that any start reached. Other isomers weren't searched for, and may lie lower. The check that follows covers only the members that are marked as within it. On 23 measured adiabatic ionisation energies of transition metals' compounds (small oxides, carbonyls, Cp compounds and three monofluorides), ωB97M-V is off by a mean of 0.22 eV (2.9%), which passes the limit of 5% that was set beforehand, as do its trends."], "members": [{"member": "WCl3", "note": "The singlet of WCl3⁺ lies too close to its triplet to be sure of its spin.", "ωB97M-V": 8.31, "PBE0-D3(BJ)": 8.22, "r²SCAN-D4": 8.07, "B2GP-PLYP-D3(BJ)": 8.13, "CCSD(T)": 8.25}, {"member": "WCl3Br", "ωB97M-V": 8.18, "PBE0-D3(BJ)": 8.01, "r²SCAN-D4": 7.88, "B2GP-PLYP-D3(BJ)": 7.87, "CCSD(T)": 8.04}, {"member": "WCl3Br2", "ωB97M-V": 8.67, "PBE0-D3(BJ)": 8.36, "r²SCAN-D4": 8.15, "B2GP-PLYP-D3(BJ)": 8.19, "CCSD(T)": 8.44}], "agreement": {"margin": 0.05, "all methods": {"on_each_member's_sign": {"agree": 3, "disagree": 0}, "on_each_pair's_order": {"agree": 3, "disagree": 0}}, "PBE0-D3(BJ) against ωB97M-V": {"on_each_member's_sign": {"agree": 3, "disagree": 0}, "on_each_pair's_order": {"agree": 3, "disagree": 0}, "mean_difference": -0.19, "mean_absolute_difference_as_percent_of_the_mean_size": 2.3, "mean_absolute_difference_in_changes_between_members_as_percent_of_their_mean_size": 44.9}, "r²SCAN-D4 against ωB97M-V": {"on_each_member's_sign": {"agree": 3, "disagree": 0}, "on_each_pair's_order": {"agree": 3, "disagree": 0}, "mean_difference": -0.353, "mean_absolute_difference_as_percent_of_the_mean_size": 4.2, "mean_absolute_difference_in_changes_between_members_as_percent_of_their_mean_size": 57.1}, "B2GP-PLYP-D3(BJ) against ωB97M-V": {"on_each_member's_sign": {"agree": 3, "disagree": 0}, "on_each_pair's_order": {"agree": 3, "disagree": 0}, "mean_difference": -0.323, "mean_absolute_difference_as_percent_of_the_mean_size": 3.9, "mean_absolute_difference_in_changes_between_members_as_percent_of_their_mean_size": 61.2}, "CCSD(T) against ωB97M-V": {"on_each_member's_sign": {"agree": 3, "disagree": 0}, "on_each_pair's_order": {"agree": 3, "disagree": 0}, "mean_difference": -0.143, "mean_absolute_difference_as_percent_of_the_mean_size": 1.7, "mean_absolute_difference_in_changes_between_members_as_percent_of_their_mean_size": 34.7}}}, {"quantity": "the adiabatic electron affinity, in eV", "methods_and_checks": ["Single points in PySCF, in a triple-zeta basis with diffuse functions (quadruple zeta for CCSD(T)), on ωB97X-D3(BJ) structures, with a shared spin–orbit shift and, unless the value is vertical, zero-point energy. A member may never have been made. Each ion has the lowest form that any start reached. Other isomers weren't searched for, and may lie lower. The check that follows covers only the members that are marked as within it. On 36 measured adiabatic electron affinities of transition metals' compounds (mostly oxides and carbonyls, with only two halides), ωB97M-V is off by a mean of 0.20 eV (9.8%), which passes the limit of 12% that was set beforehand, as do its trends."], "members": [{"member": "WCl3", "ωB97M-V": 1.84, "PBE0-D3(BJ)": 1.79, "r²SCAN-D4": 1.73, "B2GP-PLYP-D3(BJ)": 1.74, "CCSD(T)": 1.85}, {"member": "WCl3Br", "ωB97M-V": 2.34, "PBE0-D3(BJ)": 2.16, "r²SCAN-D4": 2.0, "B2GP-PLYP-D3(BJ)": 2.12, "CCSD(T)": 2.3}, {"member": "WCl3Br2", "ωB97M-V": 3.7, "PBE0-D3(BJ)": 3.41, "r²SCAN-D4": 3.24, "B2GP-PLYP-D3(BJ)": 3.33, "CCSD(T)": 3.56}], "agreement": {"margin": 0.05, "all methods": {"on_each_member's_sign": {"agree": 3, "disagree": 0}, "on_each_pair's_order": {"agree": 3, "disagree": 0}}, "PBE0-D3(BJ) against ωB97M-V": {"on_each_member's_sign": {"agree": 3, "disagree": 0}, "on_each_pair's_order": {"agree": 3, "disagree": 0}, "mean_difference": -0.173, "mean_absolute_difference_as_percent_of_the_mean_size": 6.6, "mean_absolute_difference_in_changes_between_members_as_percent_of_their_mean_size": 12.9}, "r²SCAN-D4 against ωB97M-V": {"on_each_member's_sign": {"agree": 3, "disagree": 0}, "on_each_pair's_order": {"agree": 3, "disagree": 0}, "mean_difference": -0.303, "mean_absolute_difference_as_percent_of_the_mean_size": 11.5, "mean_absolute_difference_in_changes_between_members_as_percent_of_their_mean_size": 18.8}, "B2GP-PLYP-D3(BJ) against ωB97M-V": {"on_each_member's_sign": {"agree": 3, "disagree": 0}, "on_each_pair's_order": {"agree": 3, "disagree": 0}, "mean_difference": -0.23, "mean_absolute_difference_as_percent_of_the_mean_size": 8.8, "mean_absolute_difference_in_changes_between_members_as_percent_of_their_mean_size": 14.5}, "CCSD(T) against ωB97M-V": {"on_each_member's_sign": {"agree": 3, "disagree": 0}, "on_each_pair's_order": {"agree": 3, "disagree": 0}, "mean_difference": -0.0567, "mean_absolute_difference_as_percent_of_the_mean_size": 2.4, "mean_absolute_difference_in_changes_between_members_as_percent_of_their_mean_size": 8.1}}}, {"quantity": "the peak of the total cross section for ionisation by electrons, in Å²", "methods_and_checks": ["The binary-encounter-Bethe (BEB) model, on PySCF's Hartree–Fock orbitals with its threshold moved to DFT's ionisation energy, or on G₀W₀'s levels from ωB97X-D3(BJ). Both have core potentials beyond Ne. On 1 measured peak cross section of a transition metal's compound, BEB on Hartree–Fock's levels is off by 0.30 Å² (2.0%), but that is too few to judge."], "members": [{"member": "WCl3", "BEB on Hartree–Fock's levels": 13.7, "BEB on G₀W₀'s levels": 15.6}, {"member": "WCl3Br", "BEB on Hartree–Fock's levels": 16.8, "BEB on G₀W₀'s levels": 19.5}, {"member": "WCl3Br2", "BEB on Hartree–Fock's levels": 20.2, "BEB on G₀W₀'s levels": 23.8}], "agreement": {"BEB on G₀W₀'s levels against BEB on Hartree–Fock's levels": {"on_each_member's_sign": {"agree": 3, "disagree": 0}, "on_each_pair's_order": {"agree": 3, "disagree": 0}, "mean_difference": 2.73, "mean_absolute_difference_as_percent_of_the_mean_size": 16.2, "mean_absolute_difference_in_changes_between_members_as_percent_of_their_mean_size": 26.2}}}, {"quantity": "the mean static electronic polarisability, in Å³", "methods_and_checks": ["ωB97M-V without its VV10 term, in PySCF, with all electrons in x2c-TZVPPall and diffuse functions. The polarisability is the electronic part alone, from the dipole in small static fields. The check that follows covers only the members that are marked as within it. On 16 measured polarisabilities (of hydrides, halides, three metallocenes and OsO4), ωB97M-V is off by a mean of 0.31 Å³ (3.6%), which passes the limit of 6% that was set beforehand, as do its trends."], "members": [{"member": "WCl3", "ωB97M-V": 12.3}, {"member": "WCl3Br", "ωB97M-V": 16.5}, {"member": "WCl3Br2", "ωB97M-V": 20.5}]}]}